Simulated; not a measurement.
{"formula": "SrCoOSe", "space_group": "P6_3mc", "property": "relaxed structure and formation energy", "method": {"name": "r²SCAN", "program": "dft", "known_error": "On compounds other than oxides and halides in our tests, it missed measured formation enthalpies by 0.06 eV per atom and volumes by 1.6% on average. Its competing phases and elements may have used any of our builds. Put on one zero, their energies agreed within 0.13 meV per atom in nine of ten, but about one magnetic run in fifty ended in another state."}, "notes": ["A learned potential took the relaxation's first steps, and DFT finished it. No distortion of lower symmetry was looked for, except any that an order of spins or orbitals brings, so the crystal may be unstable against one.", "The hull is built from a list of measured and predicted phases of these elements, in the same method. Most of those were relaxed by a learned potential and then loosely by DFT, which in a few left the potential's cell as it was.", "In our tests the cohesive energies of 22 transition metals missed by 0.4 eV per atom on average, and a compound carries its elements' errors in proportion.", "Our list of phases has no other structure of this formula, so none was compared.", "Its gap is called direct or indirect in the zone of the magnetic cell, which is 4 times as large as the crystal's primitive cell and folds its bands.", "r²SCAN can choose the wrong magnetic order, or give one to a crystal that really has none.", "r²SCAN puts the magnetic metals Cr, Fe and Co too low in energy beside many of their compounds, so this crystal's energy above the hull may be too high."], "caution": "Some of these results are doubtful; see the notes after them.", "structure": {"cell": {"a": 4.02, "c": 11.441}, "sites": [["Sr", "2b", "1/3", "2/3", 0], ["Co", "2a", 0, 0, 0.2243], ["O", "2a", 0, 0, 0.0633], ["Se", "2b", "1/3", "2/3", 0.2966]], "relaxed_in": "r²SCAN", "before_relaxation": {"source": "a calculated one from the Alexandria database", "space_group": "P6_3mc", "cell": {"a": 4.07, "c": 11.674}, "sites": [["Sr", "2b", "1/3", "2/3", 0], ["Co", "2a", 0, 0, 0.2222], ["O", "2a", 0, 0, 0.062], ["Se", "2b", "1/3", "2/3", 0.2982]]}}, "values": {"formation_energy_eV_per_atom": -1.762, "energy_above_hull_meV_per_atom": 23, "cohesive_energy_eV_per_atom": 4.73, "band_gap_eV": 1.34, "gap_is_direct": false, "least_direct_gap_eV": 1.37, "density_g_per_cm3": 5.01, "volume_Å3_per_atom": 20.02, "magnetic_order": "antiferromagnetic", "kind_of_order_is_decided_in_this_method": true, "net_moment_μB_per_formula_unit": 0.0, "dimensions_of_bonding": 3, "is_polar": true, "nearest_neighbours_Å": {"Co–O": 1.84, "Sr–O": 2.43, "Co–Se": 2.46}, "neighbours": {"Sr": "3 O at 2.43 Å and 4 Se (3 at 3.29 and 1 at 3.39 Å)", "Co": "1 O at 1.84 Å and 3 Se at 2.46 Å [CoOSe₃ tetrahedron]", "O": "1 Co at 1.84 Å and 3 Sr at 2.43 Å", "Se": "3 Co at 2.46 Å and 4 Sr (3 at 3.29 and 1 at 3.39 Å)"}, "shortest_distances_of_other_pairs_Å": {"Sr–Co": 3.46}, "lowest_mixture_of_other_formulas": [{"formula": "SrSe", "space_group": "Fm-3m", "share_of_atoms": 0.5, "formation_energy_eV_per_atom": -2.376, "structure_is_from": "the Materials Project"}, {"formula": "Co3O4", "space_group": "Fd-3m", "share_of_atoms": 0.438, "formation_energy_eV_per_atom": -1.364, "structure_is_from": "the Materials Project"}, {"formula": "Co", "share_of_atoms": 0.062}], "energy_above_that_mixture_meV_per_atom": 23}, "notes_on_the_results": {"notes": ["Through its 3 O and 4 Se, Sr shares edges with 6 Sr and 6 Co, and corners with 6 Sr and 3 Co. Through its 1 O and 3 Se, Co shares edges with 6 Sr, and corners with 3 Sr and 6 Co (Co–Se–Co 109°).", "The formation energy is relative to fcc Sr (ferromagnetic in r²SCAN, unlike the real metal; the moments lower that metal by about 8 meV per Sr atom), ferromagnetic fcc Co (lower in r²SCAN than its usual form), O₂ molecules and trigonal Se.", "A non-collinear magnetic order, of which none was calculated, is likely to be lower.", "In its magnetic order, a distortion shifts atoms by up to 0.01 Å, which is averaged out in the structure that is given.", "Without a U, the gap in r²SCAN of a compound with moments on an open d shell can be several times too narrow."]}, "run_times": {"relaxation_and_ground_state": ["The learned potential PET-OMat, first guess at the structure, which DFT may not use (8 atoms): 11 s on 4 vCPUs (AMD EPYC).", "r²SCAN single point, 10 runs: from 9 s (8 atoms, 147 k-points, light settings) to 32 s (8 atoms, 400 k-points, spin-polarised) on 4 vCPUs (AMD EPYC), summing to 3.1 min.", "r²SCAN single point, 7 runs (spin-polarised): from 11 s (16 atoms, 96 k-points, light settings) to 1.7 min (32 atoms, 144 k-points) on 16 vCPUs, summing to 5.5 min.", "r²SCAN relaxation (8 atoms, 147 k-points, spin-polarised, 5 steps): 28 s on 4 vCPUs (AMD EPYC).", "r²SCAN relaxation, 2 runs (spin-polarised, 5 steps): 16 s (16 atoms, 30 k-points) and 41 s (32 atoms, 18 k-points) on 16 vCPUs (AMD EPYC).", "r²SCAN single point with band energies, 3 runs (32 atoms, 144 k-points, spin-polarised): from 2.4 min (bands at 10 k-points) to 3.2 min (bands at 25 k-points) on 16 vCPUs (AMD EPYC), summing to 8.8 min.", "Together these used 4.3 vCPU-hours."]}}